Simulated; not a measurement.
{"formula": "LaIn2", "space_group": "Fd-3m", "property": "Bader charges", "method": {"name": "r²SCAN, with Bader's analysis of the density", "program": "our DFT code", "known_error": "In our tests on over 100 crystals, our DFT code's and VASP's mean charges of an element differed by 0.01 e in the median, and by about 0.3 e at most, in perchlorates, where our DFT code's match a calculation with all the electrons."}, "notes": ["A Bader charge is not an oxidation state: in a salt it's usually smaller, and in an alloy it also counts how the atoms share the space.", "Our own script averages the atoms' charges, and gives any maximum of the density on a bond between two like atoms of a non-metal or metalloid to those atoms.", "Electrons between the atoms, as in an electride, count as an atom's unless the density has a maximum there."], "caution": "The crystal's structure or ground state is in some doubt; see the notes after the results.", "structure": {"origin_choice": 2, "cell": {"a": 8.684}, "sites": [["La", "8a", 0.125, 0.125, 0.125], ["In", "16d", 0.5, 0.5, 0.5]], "relaxed_in": "r²SCAN", "starting_structure": "a calculated one from the Alexandria database"}, "values": {"mean_charges_e": {"La": 1.19, "In": -0.59}, "mean_basin_volumes_Å3": {"La": 26.3, "In": 27.8}}, "ground_state": {"method": "r²SCAN", "program": "our DFT code", "energy_above_hull_meV_per_atom": 42, "magnetic_order": "none"}, "notes_on_the_results": {"notes": ["The remaining notes are on the crystal's structure and ground state.", "The crystal lies 42 meV per atom above another structure of this formula, one from the Materials Project in space group Imma."]}, "run_times": {"this_property": ["Our DFT code, r²SCAN single point with Bader charges (6 atoms, 8×8×8 k-mesh): 12 s on 4 vCPUs (Intel Xeon)."]}}